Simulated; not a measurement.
{"material": "Hf0.5Zr0.5O2 with Ba on 3.12% of the cation sites and compensating vacancies on 1.56% of the O sites, as a (111) film at 0% biaxial strain", "series": ["Hf0.5Zr0.5O2 with 1 X on cation sites and 1 anion vacancy, in a cell of 32 formula units, as a (111) film at 0% strain: the element X changes", "Fluorite oxides with 1 Ba on cation sites and 1 anion vacancy, in a cell of 32 formula units, as a (111) film at 0% strain: the host changes", "Hf0.5Zr0.5O2 with n Ba on cation sites and n anion vacancies, in a cell of 32 formula units, as a (111) film at 0% strain: the number n changes", "Hf0.5Zr0.5O2 with 1 Ba on cation sites and 1 anion vacancy, in a cell of 32 formula units, as a (111) film: the strain changes"], "method": "Plane-wave PAW DFT in our DFT code, with static nuclei, in a neutral periodic cell of 32 formula units, Zr16Hf15BaO63. Structures were searched with the learned potential PET-MAD, which also proposed the steps, and relaxed on r²SCAN+rVV10's forces at the k-point (¼, ¼, ¼). Values in r²SCAN, PBEsol and LDA are each relaxed again in that functional, on its own lattice, and HSE06's are single points on the r²SCAN+rVV10 structures. Energies, gaps and charges are taken on four k-points that include Γ, after a search for lower electronic states, which also tries spin in the main method, and in the others if the gap is narrow. A gap is between the last filled and the first empty level there, a defect's included. The smooth cutoff is centred at 570 eV, or 510 eV in HSE06. The film is a bulk cell with no surfaces, whose plane is held at this strain from the same composition's stress-free polar phase (positive is tensile). It can stretch and shear out of that plane. The polar phase's long axis is a, its polar and spacer layers alternate along b, and its polar axis is c. Space groups are those of the pure oxides. The starting state was tested for a plateau by relaxing its atoms further, towards 0.001 eV/Å, and then its cell if they moved, and any fall of over 0.5 meV per formula unit was kept. The reversed states and any minimum on a route weren't tested so. The cations are in one fixed quasi-random arrangement. Coordinations are Hoppe's effective ones, with their weighted bond lengths. The dopants' and vacancies' sites aren't searched again in the reversed state, so it can differ in energy. Uniform reversal is a climbing elastic band on which the rows of anions along c are held in step, as is the ions' net shift along a and b. The atoms are otherwise free. A barrier is its top over the starting state. That top wasn't tested for a second unstable direction, so a lower way may lie beside it. The polarisation is half the charge that a reversal moves along c, by Berry phases. Those phases, and the images' and the reversed state's energies, are at (¼, ¼, ¼). The steepest slope is the field along c at which the band's own path would run downhill throughout. Nothing is relaxed in a field, so it only estimates the intrinsic coercive field. Real films switch by nuclei and moving walls, at lower fields. The free path holds no atoms, and its barrier depends on the cell's size. It was searched with PET-MAD, on which its way between the saddles rests. The other methods have only the saddle that is highest in the main one.", "known_errors": ["The checks against measurements give mean differences, for r²SCAN+rVV10 unless another method is named. Our marks were set beforehand. A value's is in brackets, and changes between compositions or stresses have to be within 50% of their size, with 80% going the right way.", "The polarisation by the tetragonal route, against spontaneous ones inferred from Y-doped HfO2 films: 12% off on 3 values (mark 20%). This met our marks.", "That polarisation, against √3 times the remanent one of (111) HfO2 films with Ce, Y or Zr: 2.1 times as large on 5 values (mark 20%); the changes are 46% off; 2 of 2 go the right way. This missed our marks. A remanent value counts only the part of a film that is polar and switches.", "The steepest slope of a uniform reversal's energy against its polarisation, on the route where it's least, against the coercive fields along c of (111) HfO2 films with Ce, Y or Zr: 7.7 times as large on 5 values (mark 50%). This missed our marks. Films switch by nuclei and moving walls.", "Barriers have no measured values. Other dopants weren't checked, nor the effects of vacancies or strain.", "VASP's r²SCAN+rVV10 differs by 4% on 22 barriers (of 74 meV per formula unit on average).", "In undoped crystals, on 24 barriers (of 106 meV per formula unit on average), the differences from the RPA are 5% for r²SCAN+rVV10, 7% for r²SCAN, 5% for PBEsol, 9% for LDA and 12% for HSE06.", "The free path is searched twice, the second time harder, and the lower sound one is kept. ", "Our DFT code warns that the Berry phases' mesh is coarse, but 2×2×4 k-points changed 15 polarisations by 0.3% at most.", "Another quasi-random arrangement of the dopants changed 48 uniform barriers by 11% on average, and 37 meV per formula unit at most."], "starting_state": {"r²SCAN+rVV10": {"a_b_c_A": [5.271, 5.044, 5.086], "volume_per_cation_site_A3": 33.8, "by_element": {"Ba": {"coordination": 7.0, "bond_A": 2.596, "bader_charge_e": 1.53}, "Hf": {"coordination": 6.7, "bond_A": 2.129, "bader_charge_e": 2.73}, "Zr": {"coordination": 6.6, "bond_A": 2.143, "bader_charge_e": 2.68}, "O": {"coordination": 3.3, "bond_A": 2.136, "bader_charge_e": -1.35}}, "mean_anion_shifts_from_fluorite_A": {"tetragonal_along_a": 0.353, "polar_along_c": 0.29, "antipolar_along_c": 0.287}, "mean_stress_in_the_plane_GPa": -0.2}, "gap_eV": {"r²SCAN+rVV10": 4.32, "HSE06": 5.4}}, "uniform_reversal": {"by the tetragonal structure": {"motion": "The threefold oxygens go back through their fluorite sites, and the same layers end polar.", "barrier_meV_per_formula_unit": {"r²SCAN+rVV10": 69.3, "r²SCAN": 66.7, "PBEsol": 64.7, "LDA": 62.9, "HSE06": 61.3}, "polarisation_uC_per_cm2": {"r²SCAN+rVV10": 47.9, "r²SCAN": 46.2, "PBEsol": 48.8, "LDA": 50.1}, "steepest_slope_as_a_field_there_and_back_MV_per_cm": {"r²SCAN+rVV10": [12.3, 5.5], "r²SCAN": [11.8, 5.5], "PBEsol": [12.0, 6.1], "LDA": [11.7, 5.0]}, "reversed_state's_energy_meV_per_formula_unit": {"r²SCAN+rVV10": 53.8, "r²SCAN": 50.3, "PBEsol": 47.1, "LDA": 49.7}, "r²SCAN+rVV10": {"band": "It began as a straight one by the undistorted tetragonal structure, since a band by way of the relaxed tetragonal minimum was higher.", "polarisation_normal_to_the_film_uC_per_cm2": 27.9, "anions'_mean_travel_against_the_cations_A": 0.522, "effective_charge_of_an_anion_over_that_travel_e": -1.97, "images": {"charge_switched_uC_per_cm2": [0.0, 6.3, 12.9, 19.9, 27.3, 35.6, 44.9, 55.9, 65.9, 74.5, 82.6, 89.5, 95.8], "energy_meV_per_formula_unit": [0.0, 6.4, 22.0, 39.5, 52.8, 59.1, 60.1, 62.2, 67.1, 69.2, 65.6, 57.9, 53.8], "largest_force_left_eV_per_A": 0.04}}, "top": {"r²SCAN+rVV10": {"a_b_c_A": [5.246, 5.071, 5.094], "angles_deg": [89.6, 90.3, 90.0], "volume_per_cation_site_A3": 33.88, "by_element": {"Ba": {"coordination": 6.9, "bond_A": 2.533, "bader_charge_e": 1.53}, "Hf": {"coordination": 6.3, "bond_A": 2.122, "bader_charge_e": 2.73}, "Zr": {"coordination": 6.3, "bond_A": 2.133, "bader_charge_e": 2.69}, "O": {"coordination": 3.2, "bond_A": 2.131, "bader_charge_e": -1.36}}, "mean_anion_shifts_from_fluorite_A": {"tetragonal_along_a": 0.301, "polar_along_c": -0.111, "antipolar_along_c": -0.092}, "mean_stress_in_the_plane_GPa": -1.8}, "gap_eV": {"r²SCAN+rVV10": 4.23, "HSE06": 5.34}}}, "with the layers changing roles": {"motion": "The spacer layers turn polar as the polar ones turn into spacers. Halfway is the Pbcn structure, or the tetragonal one where the antipolar shift vanishes.", "barrier_meV_per_formula_unit": {"r²SCAN+rVV10": 67.2, "r²SCAN": 63.8, "PBEsol": 62.6, "LDA": 62.8, "HSE06": 61.1}, "polarisation_uC_per_cm2": {"r²SCAN+rVV10": 49.3, "r²SCAN": 47.1, "PBEsol": 49.6, "LDA": 52.0}, "steepest_slope_as_a_field_there_and_back_MV_per_cm": {"r²SCAN+rVV10": [12.2, 10.2], "r²SCAN": [11.8, 10.1], "PBEsol": [11.3, 10.1], "LDA": [11.7, 9.4]}, "reversed_state's_energy_meV_per_formula_unit": {"r²SCAN+rVV10": 29.3, "r²SCAN": 26.1, "PBEsol": 26.9, "LDA": 30.6}, "antipolar_shift_near_halfway_A": {"r²SCAN+rVV10": 0.03, "r²SCAN": 0.03, "PBEsol": 0.03, "LDA": 0.02}, "r²SCAN+rVV10": {"polarisation_normal_to_the_film_uC_per_cm2": 28.7, "anions'_mean_travel_against_the_cations_A": 0.54, "effective_charge_of_an_anion_over_that_travel_e": -1.96, "images": {"charge_switched_uC_per_cm2": [0.0, 5.0, 10.3, 16.0, 22.1, 29.3, 39.3, 50.0, 61.4, 70.2, 78.1, 83.4, 88.7, 93.7, 98.6], "energy_meV_per_formula_unit": [0.0, 4.0, 14.8, 29.4, 43.5, 54.8, 58.9, 58.1, 63.4, 67.1, 62.9, 53.8, 42.5, 33.1, 29.3], "largest_force_left_eV_per_A": 0.07}}, "top": {"r²SCAN+rVV10": {"a_b_c_A": [5.253, 5.076, 5.096], "angles_deg": [89.6, 90.2, 89.8], "volume_per_cation_site_A3": 33.98, "by_element": {"Ba": {"coordination": 7.1, "bond_A": 2.559, "bader_charge_e": 1.53}, "Hf": {"coordination": 6.3, "bond_A": 2.121, "bader_charge_e": 2.73}, "Zr": {"coordination": 6.2, "bond_A": 2.133, "bader_charge_e": 2.69}, "O": {"coordination": 3.1, "bond_A": 2.129, "bader_charge_e": -1.36}}, "mean_anion_shifts_from_fluorite_A": {"tetragonal_along_a": 0.302, "polar_along_c": -0.086, "antipolar_along_c": 0.107}, "mean_stress_in_the_plane_GPa": -0.7}, "gap_eV": {"r²SCAN+rVV10": 4.35, "HSE06": 5.46}}}, "across the cation planes": {"motion": "The threefold oxygens go on through a plane of cations, by the Pbcm structure. That moves charge the opposite way to the other two routes.", "barrier_meV_per_formula_unit": {"r²SCAN+rVV10": 143.5, "r²SCAN": 154.3, "PBEsol": 144.9, "LDA": 143.4, "HSE06": 170.1}, "polarisation_uC_per_cm2": {"r²SCAN+rVV10": 63.9, "r²SCAN": 65.5, "PBEsol": 64.1, "LDA": 63.8}, "steepest_slope_as_a_field_there_and_back_MV_per_cm": {"r²SCAN+rVV10": [17.1, 16.0], "r²SCAN": [17.8, 16.7], "PBEsol": [18.2, 16.8], "LDA": [18.9, 17.6]}, "reversed_state's_energy_meV_per_formula_unit": {"r²SCAN+rVV10": 0.7, "r²SCAN": 0.8, "PBEsol": 0.6, "LDA": 0.5}, "r²SCAN+rVV10": {"polarisation_normal_to_the_film_uC_per_cm2": 37.2, "anions'_mean_travel_against_the_cations_A": 0.671, "effective_charge_of_an_anion_over_that_travel_e": -2.04, "images": {"charge_switched_uC_per_cm2": [0.0, 7.5, 17.8, 30.8, 46.2, 63.7, 81.1, 96.5, 109.8, 120.2, 127.8], "energy_meV_per_formula_unit": [0.0, 8.6, 38.5, 84.5, 125.8, 143.1, 125.3, 83.4, 38.7, 9.7, 0.7], "largest_force_left_eV_per_A": 0.06}}, "top": {"r²SCAN+rVV10": {"a_b_c_A": [5.305, 4.989, 5.03], "angles_deg": [91.3, 90.3, 90.2], "volume_per_cation_site_A3": 33.27, "by_element": {"Ba": {"coordination": 7.1, "bond_A": 2.623, "bader_charge_e": 1.52}, "Hf": {"coordination": 6.1, "bond_A": 2.115, "bader_charge_e": 2.71}, "Zr": {"coordination": 6.0, "bond_A": 2.124, "bader_charge_e": 2.67}, "O": {"coordination": 3.0, "bond_A": 2.109, "bader_charge_e": -1.35}}, "mean_anion_shifts_from_fluorite_A": {"tetragonal_along_a": 0.36, "polar_along_c": 0.618, "antipolar_along_c": 0.616}, "mean_stress_in_the_plane_GPa": 1.1}, "gap_eV": {"r²SCAN+rVV10": 4.1, "HSE06": 5.13}}}}, "easiest_uniform_route": {"r²SCAN+rVV10": "with the layers changing roles", "r²SCAN": "with the layers changing roles", "PBEsol": "with the layers changing roles", "LDA": "with the layers changing roles or by the tetragonal structure (within 2 meV)", "HSE06": "with the layers changing roles or by the tetragonal structure (within 2 meV)"}, "lowest_free_path_found": {"search": "PET-MAD relaxed 14 paths, towards 3 reversed states. The one that was kept, by its r²SCAN+rVV10 top, began as the route across the cation planes, taken by single rows of oxygen. It has 7 high summits in PET-MAD, of which r²SCAN+rVV10 refined 1.", "barrier_meV_per_formula_unit": {"r²SCAN+rVV10": 49.2, "r²SCAN": 48.3, "PBEsol": 45.2, "LDA": 49.4, "HSE06": 48.6}, "PET-MAD": {"deepest_well_on_the_way_under_both_polar_states_meV_per_formula_unit": 14}, "r²SCAN+rVV10": {"barrier_eV_per_cell": 1.57, "barrier_over_the_lowest_uniform_one": 0.73, "rows_of_oxygen_at_the_top": {"under a fifth of the way": 4, "on their way": 4, "over four fifths of the way": 0}}, "top": {"r²SCAN+rVV10": {"a_b_c_A": [5.237, 5.067, 5.152], "angles_deg": [89.0, 89.7, 90.1], "volume_per_cation_site_A3": 34.17, "by_element": {"Ba": {"coordination": 7.0, "bond_A": 2.605, "bader_charge_e": 1.53}, "Hf": {"coordination": 6.5, "bond_A": 2.126, "bader_charge_e": 2.72}, "Zr": {"coordination": 6.5, "bond_A": 2.145, "bader_charge_e": 2.68}, "O": {"coordination": 3.3, "bond_A": 2.134, "bader_charge_e": -1.35}}, "mean_anion_shifts_from_fluorite_A": {"tetragonal_along_a": 0.329, "polar_along_c": 0.435, "antipolar_along_c": 0.436}, "mean_stress_in_the_plane_GPa": 2.5}, "gap_eV": {"r²SCAN+rVV10": 4.31, "HSE06": 5.39}}}, "changes": {"from": "Hf0.5Zr0.5O2 with Ba on 3.12% of the cation sites and compensating vacancies on 1.56% of the O sites, stress-free", "the barrier to uniform reversal by the tetragonal structure, in meV per formula unit": {"r²SCAN+rVV10": 2.9, "r²SCAN": 2.6, "PBEsol": 2.5, "LDA": 2.4, "HSE06": 2.8, "methods_agree_on_the_sign": "yes"}, "the barrier to uniform reversal with the layers changing roles, in meV per formula unit": {"r²SCAN+rVV10": 2.4, "r²SCAN": 1.9, "PBEsol": 2.3, "LDA": 2.8, "HSE06": 1.9, "methods_agree_on_the_sign": "too close to tell"}, "the barrier to uniform reversal across the cation planes, in meV per formula unit": {"r²SCAN+rVV10": 1.3, "r²SCAN": 0.7, "PBEsol": 0.7, "LDA": 2.0, "HSE06": -0.7, "methods_agree_on_the_sign": "too close to tell"}, "the barrier on the lowest free path found, in meV per formula unit": {"r²SCAN+rVV10": -2.7, "r²SCAN": -7.6, "PBEsol": -5.9, "LDA": -1.4, "methods_agree_on_the_sign": "too close to tell"}, "the polarisation that reverses by the tetragonal structure, in μC/cm²": {"r²SCAN+rVV10": 0.6, "r²SCAN": 0.4, "PBEsol": 0.4, "LDA": 0.1, "methods_agree_on_the_sign": "too close to tell"}, "the polarisation that reverses across the cation planes, in μC/cm²": {"r²SCAN+rVV10": -0.1, "r²SCAN": 0.1, "PBEsol": 0.0, "LDA": 0.0, "methods_agree_on_the_sign": "too close to tell"}}, "r²SCAN+rVV10_structure_at_the_top_with_the_layers_changing_roles": {"cell_A": [[10.506, 0.068, 0.011], [-0.038, 10.153, 0.011], [-0.038, 0.068, 10.193]], "fractional_positions": {"Ba": "0.9838 0.9790 0.9974", "Hf": "0.0100 0.0012 0.5309; 0.9930 0.2668 0.7807; 0.0104 0.4908 0.5220; 0.9857 0.7600 0.2830; 0.2583 0.2559 0.5239; 0.2566 0.7575 0.5240; 0.4847 0.2513 0.2717; 0.4963 0.2570 0.7703; 0.5065 0.5014 0.0248; 0.5049 0.4947 0.5245; 0.4901 0.7550 0.2775; 0.7442 0.0231 0.7616; 0.7486 0.2561 0.0310; 0.7615 0.2660 0.5297; 0.7467 0.7449 0.0366", "Zr": "0.9839 0.2473 0.2692; 0.0101 0.5023 0.0350; 0.0179 0.7315 0.7553; 0.2336 0.9944 0.2712; 0.2524 0.0047 0.7692; 0.2545 0.2443 0.0234; 0.2427 0.4956 0.2758; 0.2518 0.4961 0.7829; 0.2614 0.7518 0.0305; 0.5093 0.0040 0.0227; 0.5022 0.9988 0.5226; 0.4988 0.7458 0.7633; 0.7395 0.0039 0.2759; 0.7411 0.4985 0.2827; 0.7534 0.5144 0.7828; 0.7602 0.7650 0.5327", "O": "0.1549 0.1183 0.1341; 0.0751 0.1082 0.3745; 0.1691 0.1033 0.6095; 0.1109 0.1298 0.8551; 0.0978 0.3670 0.1521; 0.1457 0.3706 0.4022; 0.1084 0.3657 0.6467; 0.1504 0.3723 0.9005; 0.1680 0.6030 0.1261; 0.0831 0.6141 0.3826; 0.1558 0.6193 0.6401; 0.1029 0.6131 0.8868; 0.1149 0.8473 0.1607; 0.1411 0.8708 0.4054; 0.1112 0.8690 0.6458; 0.1703 0.8609 0.8853; 0.4069 0.1388 0.1274; 0.3298 0.1423 0.3748; 0.4084 0.1381 0.6325; 0.3545 0.1322 0.8835; 0.3495 0.3808 0.1483; 0.3962 0.3828 0.4010; 0.3568 0.3812 0.6495; 0.4039 0.3807 0.8976; 0.4125 0.6379 0.1352; 0.3325 0.6413 0.3800; 0.4054 0.6327 0.6293; 0.3558 0.6304 0.8853; 0.3554 0.8874 0.1471; 0.3914 0.8818 0.4001; 0.3606 0.8782 0.6465; 0.4268 0.8776 0.8945; 0.6508 0.1145 0.1315; 0.5763 0.1070 0.3729; 0.6509 0.1327 0.6255; 0.5994 0.1298 0.8816; 0.5968 0.3641 0.1467; 0.6431 0.3673 0.4025; 0.6087 0.3828 0.6544; 0.6539 0.3908 0.9039; 0.6549 0.6058 0.1384; 0.5815 0.6118 0.3839; 0.6552 0.6326 0.6438; 0.6062 0.6389 0.8984; 0.5973 0.8610 0.1416; 0.6428 0.8670 0.3998; 0.6117 0.8856 0.6553; 0.7111 0.9023 0.9135; 0.8852 0.1440 0.1394; 0.8256 0.1440 0.3857; 0.9099 0.1438 0.6320; 0.8415 0.1595 0.8727; 0.8462 0.3887 0.1492; 0.8949 0.3844 0.4023; 0.8576 0.3913 0.6532; 0.9023 0.4042 0.8975; 0.9096 0.6394 0.1358; 0.8297 0.6447 0.3850; 0.9091 0.6341 0.6261; 0.8558 0.6715 0.8797; 0.8404 0.8676 0.1663; 0.8935 0.8884 0.4101; 0.8666 0.8878 0.6692"}}, "run_times": ["tighter r²SCAN+rVV10 relaxations of the phases in our DFT code, 7 runs (95 atoms): 42 to 114 s each on 8 vCPUs (AMD EPYC, AMD EPYC 9755, Intel Xeon).", "one route's r²SCAN+rVV10 relaxations and elastic bands in our DFT code, with starts and steps from PET-MAD, 4 runs (95 atoms): 601 to 2,859 s each on 8 vCPUs (AMD EPYC 9755).", "a search for paths with PET-MAD, and its r²SCAN+rVV10 saddles in our DFT code, 2 runs (95 atoms): 759 to 1,331 s each on 16 vCPUs (Intel Xeon 6975P-C).", "r²SCAN+rVV10 single points in our DFT code, with a search for lower electronic states and Bader charges (95 atoms): 1,459 s on 8 vCPUs (AMD EPYC).", "the phases, bands and saddle relaxed again in r²SCAN, in our DFT code, with steps from PET-MAD, 2 runs (95 atoms): 84 to 2,007 s each on 8 vCPUs (AMD EPYC, AMD EPYC 9755).", "tighter r²SCAN relaxations of the phases in our DFT code, 2 runs (95 atoms): 55 to 397 s each on 8 vCPUs (AMD EPYC, AMD EPYC 9755).", "r²SCAN single points in our DFT code, with a search for lower electronic states (95 atoms): 845 s on 8 vCPUs (AMD EPYC 9755).", "the phases, bands and saddle relaxed again in PBEsol, in our DFT code, with steps from PET-MAD, 2 runs (95 atoms): 61 to 1,490 s each on 8 vCPUs (AMD EPYC, AMD EPYC 9755).", "tighter PBEsol relaxations of the phases in our DFT code, 2 runs (95 atoms): 70 to 223 s each on 8 vCPUs (AMD EPYC 9755).", "PBEsol single points in our DFT code, with a search for lower electronic states (95 atoms): 208 s on 8 vCPUs (AMD EPYC 9755).", "the phases, bands and saddle relaxed again in LDA, in our DFT code, with steps from PET-MAD, 2 runs (95 atoms): 109 to 1,703 s each on 8 vCPUs (AMD EPYC 9755, Intel Xeon).", "tighter LDA relaxations of the phases in our DFT code, 2 runs (95 atoms): 62 to 249 s each on 8 vCPUs (AMD EPYC 9755).", "LDA single points in our DFT code, with a search for lower electronic states (95 atoms): 215 s on 8 vCPUs (AMD EPYC 9755).", "HSE06 single points in our DFT code, with a search for lower electronic states, 2 runs (95 atoms): 73 to 74 s each on one H100.", "r²SCAN+rVV10 single points in our DFT code, with a search for lower electronic states and Berry phases (95 atoms): 2,441 s on 8 vCPUs (AMD EPYC 9755).", "r²SCAN single points in our DFT code, with a search for lower electronic states and Berry phases (95 atoms): 2,126 s on 8 vCPUs (AMD EPYC 9755).", "PBEsol single points in our DFT code, with a search for lower electronic states and Berry phases (95 atoms): 579 s on 8 vCPUs (AMD EPYC 9755).", "LDA single points in our DFT code, with a search for lower electronic states and Berry phases (95 atoms): 500 s on 8 vCPUs (AMD EPYC 9755)."]}